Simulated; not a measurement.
{"formula": "C16H20N10O8Zn", "space_group": "P-1", "property": "spin–orbit splittings at the band edges", "method": {"name": "r²SCAN with spin–orbit coupling", "program": "dft", "known_error": "In our tests on 11 semiconductors with no atom heavier than tellurium, r²SCAN's split-off energies were typically 5% under the measured ones (in Carrier and Wei, arXiv:cond-mat/0403409), while its gaps are usually too narrow, and its spin splittings have had only one test against measurement (Sakano et al., arXiv:1205.3005)."}, "notes": ["The bands, and so the gap, were made self-consistent with spin–orbit coupling, with no atom moved.", "The crystal has an inversion, which with time reversal keeps every level twofold, so no band's spins are split.", "Coordinates of k are in the reciprocal axes of the conventional cell.", "The remaining notes are on the crystal's structure and ground state.", "The gap in r²SCAN+rVV10 is typically 20 to 30% too narrow, by our tests."], "values": {"r²SCAN_gap_without_the_coupling_eV": 3.56, "r²SCAN_gap_with_the_coupling_eV": 3.56, "valence_top_at": "zone-boundary point k = (0.5, 0.5, 0.5)", "conduction_bottom_at": "zone-boundary point k = (0, 0.5, 0)", "valence_spin_splitting_meV": 0, "valence_spin_splitting_coefficient_α_eV_Å": 0, "conduction_spin_splitting_meV": 0, "conduction_spin_splitting_coefficient_α_eV_Å": 0}, "structure": {"cell": {"a": 6.883, "b": 9.172, "c": 10.194, "alpha": 66.81, "beta": 76.25, "gamma": 81.66}, "sites": [["Zn", "1a", 0, 0, 0], ["C", "2i", 0.1013, 0.8079, 0.8007], ["C", "2i", 0.1643, 0.0715, 0.6736], ["C", "2i", 0.1655, 0.7733, 0.6759], ["C", "2i", 0.1815, 0.664, 0.1529], ["C", "2i", 0.232, 0.0476, 0.543], ["C", "2i", 0.2331, 0.8943, 0.545], ["C", "2i", 0.2966, 0.1809, 0.4088], ["C", "2i", 0.3786, 0.5752, 0.1935], ["O", "2i", 0.0347, 0.5896, 0.1709], ["O", "2i", 0.194, 0.8137, 0.0996], ["O", "2i", 0.2187, 0.1602, 0.9447], ["O", "2i", 0.4484, 0.8961, 0.216], ["N", "2i", 0.1014, 0.9544, 0.7997], ["N", "2i", 0.2932, 0.3302, 0.3999], ["N", "2i", 0.3639, 0.4055, 0.2599], ["N", "2i", 0.3667, 0.1701, 0.277], ["N", "2i", 0.408, 0.3135, 0.1836], ["H", "2i", 0.0466, 0.7161, 0.9047], ["H", "2i", 0.1609, 0.1889, 0.6764], ["H", "2i", 0.1584, 0.6531, 0.6829], ["H", "2i", 0.1571, 0.2635, 0.8904], ["H", "2i", 0.2856, 0.8712, 0.4455], ["H", "2i", 0.3443, 0.1374, 0.8812], ["H", "2i", 0.3496, 0.8858, 0.1651], ["H", "2i", 0.423, 1.0022, 0.2208], ["H", "2i", 0.4229, 0.6151, 0.269], ["H", "2i", 0.4934, 0.6021, 0.0941]], "relaxed_in": "r²SCAN+rVV10", "starting_structure": "a measured one from the Crystallography Open Database"}, "ground_state": {"method": "r²SCAN+rVV10", "program": "dft", "energy_above_hull_meV_per_atom": 223, "magnetic_order": "none"}, "notes_on_the_results": {"notes": ["Without the coupling, neither edge is a threefold level that lies clear of the other bands, so no split-off energy is given.", "The remaining notes are on the crystal's structure and ground state.", "Its volume ends 6% smaller than in the measured structure from which it began. The calculation leaves out thermal and zero-point expansion."]}, "run_times": {"this_property": ["r²SCAN single point, 2 runs (55 atoms): 10 s (24 k-points) and 18 s (72 k-points) on 16 vCPUs (AMD EPYC).", "r²SCAN single point with band energies, 2 runs (55 atoms, 24 k-points): 20 s (bands at 52 k-points) and 28 s (bands at 78 k-points) on 16 vCPUs (AMD EPYC).", "r²SCAN+SOC single point with band energies (55 atoms, 24 k-points, with a search for the band edges over many further k-points): 38 s on 16 vCPUs (AMD EPYC).", "Together these used 30 vCPU-minutes."]}}